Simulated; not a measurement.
{"formula": "LiBa3RuO6", "space_group": "R-3c", "property": "refractive index and optical absorption", "method": {"name": "r²SCAN by independent particles, moved to HSE06's gap, without excitons, local fields, phonons or spin–orbit coupling", "program": "dft", "known_error": "We have no test on magnets, and in our tests on 54 other crystals with direct gaps over 1.2 eV, it missed the refractive index measured below the gap by 3% on average."}, "notes": ["In a magnet one shift for all transitions is crude, and those within an ion's own shell, which colour many such crystals, are missing.", "The onsets share the error of HSE06's gap. In our one test on a magnet of a 4d or 5d metal HSE06's gap was about 2 eV wider than the measured one, and in 44 magnetic insulators of 3d metals it missed by 0.7 eV on average.", "Coordinates of k are in the reciprocal axes of the conventional cell.", "The remaining notes are on the crystal's structure and ground state.", "r²SCAN can choose the wrong magnetic order, or give one to a crystal that really has none."], "caution": "The crystal's structure or ground state is in some doubt; see the notes after the results.", "structure": {"cell": {"a": 10.166, "c": 11.438}, "sites": [["Li", "6a", 0, 0, 0.25], ["Ba", "18e", 0.3569, 0, 0.25], ["Ru", "6b", 0, 0, 0], ["O", "36f", 0.0171, 0.1636, 0.3965]], "relaxed_in": "r²SCAN", "starting_structure": "a calculated one from the Open Quantum Materials Database"}, "values": {"refractive_index_at_long_wavelengths": 2.15, "electronic_permittivity": 4.61, "refractive_index_at_589_nm": 2.26, "refractive_index_at_589_nm_by_polarisation": {"across c": 2.24, "along c": 2.31}, "birefringence_at_long_wavelengths": 0.043, "birefringence_at_589_nm": 0.074, "abbe_number": 10, "onset_of_direct_absorption_at_1_per_μm_eV": 2.91, "onset_above_band_gap_eV": 0.0, "onset_of_direct_absorption_at_10_per_μm_eV": 3.0, "direct_absorption_at_589_nm_per_μm": 0, "efficiency_of_an_ideal_solar_cell_0.5_μm_thick_by_direct_absorption_percent": 4.4}, "ground_state": {"method": "r²SCAN", "program": "dft", "energy_above_hull_meV_per_atom": 0, "magnetic_order": "antiferromagnetic"}, "notes_on_the_results": {"notes": ["Every transition is moved up by 1.27 eV, which makes the least direct gap 2.91 eV, as in HSE06. That is also its band gap.", "The transition across r²SCAN's least direct gap, at the zone-boundary point k = (0.5, 0, 0.5), is weak: its Kane energy 2|p|²/m is 0.04 eV, as a mean over polarisations (0.07 across c and 0.00 along c). No transition at that point up to 3.0 eV higher has a mean Kane energy of 1 eV. But absorption is strong just above that gap, so the transition across the least direct gap doesn't describe the edge.", "The polarisations' onsets lie close together: their spread, from where one reaches 1 per μm to where all do, is 0.05 eV.", "Up to 10 eV, the mean ε₂, smoothed by 0.1 eV, has peaks of 2.6 at 3.1 eV, 4.0 at 4.4 eV, 4.5 at 6.7 eV and 5.9 at 8.0 eV.", "Sunlight (AM1.5G) offers 2.4 mA/cm² above the band gap of 2.91 eV, of which a film 500 nm thick on a mirror, with no reflection at its front, absorbs 1.8. With only the radiative loss of a perfect absorber with that gap, a film's efficiency would be 4.4%.", "The remaining notes are on the crystal's structure and ground state.", "Without a U, the gap in r²SCAN of a compound with moments on an open d shell can be several times too narrow.", "The ground state leaves out spin–orbit coupling, which is strong on Ru, and can change or remove the moments, and with them the order and any gap."]}, "run_times": {"this_property": ["HSE06 single point with band energies (22 atoms, 3×3×3 k-mesh, bands at 3 k-points, spin-polarised): 43 s on 16 vCPUs (Intel Xeon).", "r²SCAN single point with independent-particle optics (22 atoms, 128 k-points, 196 bands, k·p interpolation between the k-points, spin-polarised): 95 s on 16 vCPUs (Intel Xeon).", "r²SCAN single point with independent-particle optics (22 atoms, 128 k-points, 1 k-point for the optics, 73 empty bands, spin-polarised): 50 s on 16 vCPUs (Intel Xeon).", "Together these used 50 vCPU-minutes."]}}